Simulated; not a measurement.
{"series": "Co(iPr-amd)2* → Co(CH3CH(CH3)NC(CH2)NCH(CH3)CH3)(iPr-amd)* + H* (iPr-amd is N,N'-diisopropylacetamidinate, C8H17N2), on the clean faces of conductors", "what_changes": "the face", "about": "These values are gathered from the members' own records, and the series may have further members that aren't given here. A pair of members is compared in the methods that have both. The methods disagree on it if two put it in opposite orders, each by more than any stated margin, and it's otherwise too close to tell if one is within that margin. Signs are counted likewise. A percentage is null where the mean size is within the margin. Agreement between methods doesn't show that they're right.", "quantities": [{"quantity": "the reaction's energy, in eV", "methods_and_checks": ["Plane-wave PAW DFT. rev-vdW-DF2 made the structures and vibrations, from starts that learned potentials proposed, and r²SCAN+rVV10, optB88-vdW and RPBE are single points on those structures. optB88-vdW is close kin to rev-vdW-DF2, so their agreement shows little, and RPBE has no dispersion, so it binds large fragments too weakly. A star marks what is adsorbed. Each fragment is alone in its cell on a clean face, where a film that grows is crowded and rough. Energies are electronic, with no zero-point energy unless they say so. Against 9 binding energies of H, O and small molecules on Ru, Rh and Ir, derived from measurements, the mean absolute error was 0.33 eV (29% of the mean size) in rev-vdW-DF2, 0.49 (43%) in r²SCAN+rVV10, 0.33 (29%) in optB88-vdW and 0.29 (25%) in RPBE. In rev-vdW-DF2, all of them were too strong. RPBE's error is mostly that of NH₃ and two alkanes, which it binds too weakly or not at all. In rev-vdW-DF2, 7 differences between them of over 0.2 eV (0.61 on average) were 25% off, and 100% had the right sign. So rev-vdW-DF2 missed our pass mark (0.2 eV and 25%, with differences under 50% off and 85% right in sign). Trends between faces are barely tested. No measured case had a halogen, a precursor or a large ligand, or was on Mo or a compound. In all 26 whole reactions that were checked against tabulated enthalpies (of metal halides, carbonyls and RuO₄), all four methods put the way from the gaseous precursor to the film too far uphill, by a mean 1.6 to 1.9 eV a molecule (47% to 57% of the mean size). Their spread doesn't show this error, and how it's shared among the steps is unknown."], "members": [{"member": "CoSi₂(110)", "rev-vdW-DF2": -0.19, "r²SCAN+rVV10": -0.34, "optB88-vdW": -0.14, "RPBE": -0.18}, {"member": "CoSi₂(111)", "rev-vdW-DF2": -0.43, "r²SCAN+rVV10": -0.69, "optB88-vdW": -0.28, "RPBE": -0.02}]}, {"quantity": "the barrier, as the rise from the reactants to the highest of them, the top and the products, in eV"}]}